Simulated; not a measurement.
{"formula": "Li2CuPdO4", "space_group": "P2/m", "property": "relaxed structure and formation energy", "method": {"name": "r²SCAN", "program": "dft", "known_error": "On oxides and halides in our tests, it missed measured formation enthalpies by 0.07 eV per atom and volumes by 1% on average. Its competing phases and elements may have used any of our builds. Put on one zero, their energies agreed within 0.13 meV per atom in nine of ten, but about one magnetic run in fifty ended in another state."}, "notes": ["A learned potential took the relaxation's first steps, and DFT finished it. No distortion of lower symmetry was looked for, except any that an order of spins or orbitals brings, so the crystal may be unstable against one.", "The hull is built from a list of measured and predicted phases of these elements, in the same method. Most of those were relaxed by a learned potential and then loosely by DFT, which in a few left the potential's cell as it was.", "In our tests the cohesive energies of 22 transition metals missed by 0.4 eV per atom on average, and a compound carries its elements' errors in proportion.", "A label such as Li1 counts that element's sites, in the structure's order.", "The formation energy is relative to bcc Li, fcc Cu, fcc Pd (ferromagnetic in r²SCAN, unlike the real metal; the moments lower that metal by about 10 meV per Pd atom) and O₂ molecules.", "Our list of phases has no other structure of this formula, so none was compared.", "r²SCAN binds monovalent Cu in oxides too weakly against divalent Cu and the metal, by about 0.1 eV for each Cu atom in our test against measurement. So it makes Cu₂O unstable against CuO and Cu, though the real one is stable.", "Its gap is called direct or indirect in the zone of the magnetic cell, which is 4 times as large as the crystal's primitive cell and folds its bands.", "r²SCAN can choose the wrong magnetic order, or give one to a crystal that really has none."], "caution": "Some of these results are doubtful; see the notes after them.", "structure": {"cell": {"a": 5.293, "b": 2.882, "c": 5.653, "beta": 118.64}, "sites": [["Li", "1a", 0, 0, 0], ["Li", "1h", 0.5, 0.5, 0.5], ["Cu", "1c", 0, 0, 0.5], ["Pd", "1e", 0.5, 0.5, 0], ["O", "2m", 0.4473, 0, 0.2202], ["O", "2n", 0.0682, 0.5, 0.7574]], "relaxed_in": "r²SCAN", "before_relaxation": {"source": "a calculated one from the Alexandria database", "space_group": "P2/m", "cell": {"a": 5.402, "b": 2.919, "c": 5.673, "beta": 116.62}, "sites": [["Li", "1a", 0, 0, 0], ["Li", "1h", 0.5, 0.5, 0.5], ["Cu", "1c", 0, 0, 0.5], ["Pd", "1e", 0.5, 0.5, 0], ["O", "2m", 0.4335, 0, 0.2169], ["O", "2n", 0.0799, 0.5, 0.7558]]}}, "values": {"formation_energy_eV_per_atom": -1.234, "energy_above_hull_meV_per_atom": 41, "cohesive_energy_eV_per_atom": 4.05, "band_gap_eV": 0.72, "gap_is_direct": false, "least_direct_gap_eV": 0.94, "density_g_per_cm3": 5.44, "volume_Å3_per_atom": 9.46, "magnetic_order": "antiferromagnetic", "kind_of_order_is_decided_in_this_method": true, "net_moment_μB_per_formula_unit": 0.0, "dimensions_of_bonding": 3, "is_polar": false, "nearest_neighbours_Å": {"Cu–O": 1.95, "Pd–O": 2.01, "Li–O": 2.06}, "neighbours": {"Li1": "6 O (2 at 2.08 and 4 at 2.14 Å) [LiO₆ octahedron, angles 84 to 96°]", "Li2": "6 O (4 at 2.06 and 2 at 2.64 Å) [LiO₆ octahedron, uneven bonds, angles 83 to 97°]", "Cu": "6 O (4 at 1.95 and 2 at 2.57 Å)", "Pd": "6 O (4 at 2.01 and 2 at 2.02 Å) [PdO₆ octahedron]", "O1": "2 Pd at 2.01 Å, 3 Li (2 at 2.06 and 1 at 2.08 Å) and 1 Cu at 2.57 Å", "O2": "2 Cu at 1.95 Å, 1 Pd at 2.02 Å and 3 Li (2 at 2.14 and 1 at 2.64 Å)"}, "shortest_distances_of_other_pairs_Å": {"Li–Cu": 2.83, "Li–Pd": 2.83, "Li–Li": 2.88, "Cu–Cu": 2.88, "Pd–Pd": 2.88, "Cu–Pd": 3.15}, "lowest_mixture_of_other_formulas": [{"formula": "Li2PdO3", "space_group": "C2/m", "share_of_atoms": 0.75, "formation_energy_eV_per_atom": -1.443, "structure_is_from": "the Materials Project"}, {"formula": "CuO", "space_group": "C2/c", "share_of_atoms": 0.25, "formation_energy_eV_per_atom": -0.771, "structure_is_from": "the Materials Project"}], "energy_above_that_mixture_meV_per_atom": 41}, "notes_on_the_results": {"notes": ["Through its 6 O, Li1 shares edges with 6 Li, 2 Cu and 4 Pd, and corners with 6 Cu. Through its 6 O, Li2 shares edges with 6 Li, 4 Cu and 2 Pd, and corners with 6 Pd. Through its 6 O, Cu shares edges with 6 Li, 2 Cu and 4 Pd, and corners with 6 Li. Through its 6 O, Pd shares edges with 6 Li, 4 Cu and 2 Pd, and corners with 6 Li.", "A non-collinear magnetic order, of which none was calculated, is likely to be lower.", "Without a U, the gap in r²SCAN of a compound with moments on an open d shell can be several times too narrow."]}, "run_times": {"relaxation_and_ground_state": ["The learned potential PET-MAD, first guess at the structure, which DFT may not use (8 atoms): 11 s on 4 vCPUs (Intel Xeon).", "r²SCAN single point, 11 runs (8 atoms): from 6 s (240 k-points, light settings) to 21 s (480 k-points, spin-polarised) on 4 vCPUs, summing to 2.1 min.", "r²SCAN single point, 15 runs (spin-polarised): from 5 s (16 atoms, 120 k-points, light settings) to 48 s (32 atoms, 64 k-points, light settings) on 16 vCPUs (Intel Xeon), summing to 3.8 min.", "r²SCAN relaxation, 2 runs (spin-polarised): 7 s (8 atoms, 240 k-points, 7 steps) and 23 s (32 atoms, 60 k-points, 5 steps) on 16 vCPUs (Intel Xeon).", "r²SCAN single point with band energies, 3 runs (32 atoms, 144 k-points, spin-polarised): from 31 s (bands at 15 k-points) to 88 s (bands at 260 k-points) on 16 vCPUs (Intel Xeon), summing to 2.8 min.", "Together these used 2.0 vCPU-hours."]}}